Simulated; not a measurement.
{"formula": "Sr2Ca6Au", "space_group": "Fm-3m", "property": "magnetic moments under pressure", "method": {"name": "r²SCAN, from cells of slightly less and more volume with the shape and atoms relaxed, at 0 K", "program": "dft", "known_error": "In our tests of r²SCAN on three strongly magnetic metals, the net moment's fall with pressure was within 12% of the measured one in two of them, but three times too small in YFe₂, and in 29 crystals whose d ln m/d ln V was 1 or more, another meta-GGA found no magnetic order in half, and typically differed by a factor of two in the rest."}, "notes": ["The values leave out spin–orbit coupling.", "The remaining notes are on the crystal's structure and ground state.", "r²SCAN can give a metal moments that are too large, or that the real one lacks, and can choose the wrong order."], "structure": {"cell": {"a": 11.554}, "sites": [["Sr", "8c", 0.25, 0.25, 0.25], ["Ca", "24e", 0.2527, 0, 0], ["Au", "4a", 0, 0, 0]], "relaxed_in": "r²SCAN", "starting_structure": "a calculated one from the Alexandria database"}, "values": {"log_moment_slope_with_log_volume": 1.14, "hydrostatic_bulk_modulus_GPa": 18.2}, "ground_state": {"method": "r²SCAN", "program": "dft", "energy_above_hull_meV_per_atom": 23, "magnetic_order": "ferromagnetic"}, "notes_on_the_results": {"notes": ["With 2% less and more volume (steps of 0.02 in ln V), and the shape and atoms relaxed, in the same magnetic order, the pressure changes by +0.38 and −0.35 GPa, which is a bulk modulus of 18.2 GPa.", "The integral of the spin density's size, which is 0.25 μB per atom, changes by −2.68% when squeezed and by +1.88% when stretched, so d ln m/d ln V is 1.14. The net moment changes by −0.002 and +0.003 μB per formula unit."]}, "run_times": {"this_property": ["r²SCAN relaxation in a fixed cell, 3 runs (9 atoms, 6×6×6 k-mesh, spin-polarised, 3 steps): 20 to 29 s each on 16 vCPUs (AMD EPYC), summing to 74 s."]}}